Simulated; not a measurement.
{"formula": "Sr3MoO6", "space_group": "R-3", "property": "infrared spectrum", "method": {"name": "r²SCAN, from the harmonic vibrations at Γ and the Born charges", "program": "dft", "known_error": "In our tests of r²SCAN on 200 measured infrared and Raman lines of 41 crystals, half of the frequencies were within 1.6% and nine in ten within 7%, soft ones worst, but no intensity was compared with a measurement."}, "notes": ["By symmetry, the optical modes are 9Ag + 9Eg, seen in Raman spectra alone; and 10Au + 10Eu, seen in infrared spectra alone.", "Only a few kinds of bond are examined in naming a mode's motion, so it may also stretch others.", "The lines are at their harmonic, transverse frequencies. Stability away from Γ wasn't calculated. Intensities are areas, averaged over directions and for a mole of the formula as it's written. A relative one has the largest as 100, and is null where symmetry forbids the line. Brackets give the direction of the field that is absorbed. Only the main shares of the kinetic energy are given.", "The remaining notes are on the crystal's structure and ground state.", "The gap in r²SCAN is typically 20 to 30% too narrow, by our tests."], "values": {"infrared_active_lines": 20, "strongest_line_cm-1": 360, "its_intensity_km_per_mol": 3423, "total_intensity_km_per_mol": 10360, "highest_polar_longitudinal_frequency_cm-1": 683, "lines": [{"frequency_cm-1": 83, "symmetry": "Eu (⊥ c)", "relative_intensity": 0, "raman_active": false, "kinetic_energy": "Sr 76%"}, {"frequency_cm-1": 91, "symmetry": "Au (∥ c)", "relative_intensity": 0, "raman_active": false, "kinetic_energy": "Sr 63%, Mo 24%"}, {"frequency_cm-1": 118, "symmetry": "Eu (⊥ c)", "relative_intensity": 2, "raman_active": false, "kinetic_energy": "Sr 71%, Mo 22%"}, {"frequency_cm-1": 123, "symmetry": "Ag", "relative_intensity": null, "raman_active": true, "kinetic_energy": "Sr 98%"}, {"frequency_cm-1": 125, "symmetry": "Eg", "relative_intensity": null, "raman_active": true, "kinetic_energy": "Sr 97%"}, {"frequency_cm-1": 134, "symmetry": "Ag", "relative_intensity": null, "raman_active": true, "kinetic_energy": "Sr 96%"}, {"frequency_cm-1": 140, "symmetry": "Au (∥ c)", "relative_intensity": 0, "raman_active": false, "kinetic_energy": "Sr 78%, Mo 15%"}, {"frequency_cm-1": 157, "symmetry": "Eg", "relative_intensity": null, "raman_active": true, "kinetic_energy": "Sr 96%"}, {"frequency_cm-1": 183, "symmetry": "Ag", "relative_intensity": null, "raman_active": true, "kinetic_energy": "Sr 78%, O 22%"}, {"frequency_cm-1": 186, "symmetry": "Eu (⊥ c)", "relative_intensity": 18, "raman_active": false, "kinetic_energy": "O 40%, Sr 35%, Mo 25%", "motion": "shifts MoO₆ groups"}, {"frequency_cm-1": 186, "symmetry": "Au (∥ c)", "relative_intensity": 2, "raman_active": false, "kinetic_energy": "Mo 48%, Sr 37%", "motion": "shifts MoO₆ groups"}, {"frequency_cm-1": 190, "symmetry": "Eg", "relative_intensity": null, "raman_active": true, "kinetic_energy": "Sr 84%, O 16%"}, {"frequency_cm-1": 196, "symmetry": "Au (∥ c)", "relative_intensity": 13, "raman_active": false, "kinetic_energy": "Sr 50%, O 39%"}, {"frequency_cm-1": 217, "symmetry": "Eu (⊥ c)", "relative_intensity": 14, "raman_active": false, "kinetic_energy": "Sr 39%, Mo 38%, O 24%", "motion": "shifts MoO₆ groups"}, {"frequency_cm-1": 220, "symmetry": "Eg", "relative_intensity": null, "raman_active": true, "kinetic_energy": "O 88%", "motion": "turns MoO₆ groups"}, {"frequency_cm-1": 234, "symmetry": "Eg", "relative_intensity": null, "raman_active": true, "kinetic_energy": "O 91%", "motion": "turns MoO₆ groups"}, {"frequency_cm-1": 237, "symmetry": "Ag", "relative_intensity": null, "raman_active": true, "kinetic_energy": "O 77%, Sr 23%", "motion": "turns MoO₆ groups"}, {"frequency_cm-1": 263, "symmetry": "Eu (⊥ c)", "relative_intensity": 4, "raman_active": false, "kinetic_energy": "O 88%", "motion": "bends MoO₆ groups"}, {"frequency_cm-1": 287, "symmetry": "Ag", "relative_intensity": null, "raman_active": true, "kinetic_energy": "O 96%", "motion": "turns MoO₆ groups"}, {"frequency_cm-1": 295, "symmetry": "Eu (⊥ c)", "relative_intensity": 0, "raman_active": false, "kinetic_energy": "O 94%", "motion": "bends MoO₆ groups"}, {"frequency_cm-1": 302, "symmetry": "Au (∥ c)", "relative_intensity": 2, "raman_active": false, "kinetic_energy": "O 94%", "motion": "bends MoO₆ groups"}, {"frequency_cm-1": 312, "symmetry": "Au (∥ c)", "relative_intensity": 1, "raman_active": false, "kinetic_energy": "O 96%", "motion": "bends MoO₆ groups"}, {"frequency_cm-1": 353, "symmetry": "Au (∥ c)", "relative_intensity": 28, "raman_active": false, "kinetic_energy": "O 63%, Mo 33%", "motion": "bends MoO₆ groups"}, {"frequency_cm-1": 360, "symmetry": "Eu (⊥ c)", "relative_intensity": 100, "raman_active": false, "kinetic_energy": "O 52%, Mo 44%", "motion": "bends MoO₆ groups"}, {"frequency_cm-1": 405, "symmetry": "Au (∥ c)", "relative_intensity": 10, "raman_active": false, "kinetic_energy": "O 74%, Mo 22%", "motion": "bends MoO₆ groups"}, {"frequency_cm-1": 413, "symmetry": "Ag", "relative_intensity": null, "raman_active": true, "kinetic_energy": "O 99%", "motion": "bends MoO₆ groups"}, {"frequency_cm-1": 419, "symmetry": "Eg", "relative_intensity": null, "raman_active": true, "kinetic_energy": "O 99%", "motion": "bends MoO₆ groups"}, {"frequency_cm-1": 419, "symmetry": "Eu (⊥ c)", "relative_intensity": 3, "raman_active": false, "kinetic_energy": "O 75%, Mo 24%", "motion": "bends MoO₆ groups"}, {"frequency_cm-1": 420, "symmetry": "Ag", "relative_intensity": null, "raman_active": true, "kinetic_energy": "O 99%", "motion": "bends MoO₆ groups"}, {"frequency_cm-1": 451, "symmetry": "Eg", "relative_intensity": null, "raman_active": true, "kinetic_energy": "O 99%", "motion": "bends MoO₆ groups"}, {"frequency_cm-1": 479, "symmetry": "Au (∥ c)", "relative_intensity": 11, "raman_active": false, "kinetic_energy": "O 83%, Mo 16%", "motion": "stretches Mo–O antisymmetrically"}, {"frequency_cm-1": 503, "symmetry": "Eu (⊥ c)", "relative_intensity": 55, "raman_active": false, "kinetic_energy": "O 96%", "motion": "stretches Mo–O antisymmetrically"}, {"frequency_cm-1": 514, "symmetry": "Eg", "relative_intensity": null, "raman_active": true, "kinetic_energy": "O 100%", "motion": "stretches Mo–O antisymmetrically"}, {"frequency_cm-1": 516, "symmetry": "Au (∥ c)", "relative_intensity": 28, "raman_active": false, "kinetic_energy": "O 97%", "motion": "stretches Mo–O antisymmetrically"}, {"frequency_cm-1": 538, "symmetry": "Eu (⊥ c)", "relative_intensity": 11, "raman_active": false, "kinetic_energy": "O 90%", "motion": "stretches Mo–O antisymmetrically"}, {"frequency_cm-1": 580, "symmetry": "Eg", "relative_intensity": null, "raman_active": true, "kinetic_energy": "O 100%", "motion": "stretches Mo–O antisymmetrically"}, {"frequency_cm-1": 738, "symmetry": "Ag", "relative_intensity": null, "raman_active": true, "kinetic_energy": "O 100%", "motion": "stretches Mo–O symmetrically"}, {"frequency_cm-1": 752, "symmetry": "Ag", "relative_intensity": null, "raman_active": true, "kinetic_energy": "O 100%", "motion": "stretches Mo–O symmetrically"}]}, "structure": {"cell": {"a": 9.817, "c": 11.451}, "sites": [["Sr", "18f", 0.0411, 0.2698, 0.2052], ["Mo", "3a", 0, 0, 0], ["Mo", "3b", 0, 0, 0.5], ["O", "18f", 0.0259, 0.1709, 0.9014], ["O", "18f", 0.0255, 0.1763, 0.4069]], "relaxed_in": "r²SCAN", "starting_structure": "a calculated one from the Alexandria database"}, "ground_state": {"method": "r²SCAN", "program": "dft", "energy_above_hull_meV_per_atom": 27, "magnetic_order": "none"}, "notes_on_the_results": {"notes": ["The Born charges, as means over directions and each element's atoms, are 2.55 for Sr, 7.02 for Mo and −2.44 for O. A line's dipole needn't follow from the mean Born charges, since their principal values run from −4.18 to −1.43 for O.", "The remaining notes are on the crystal's structure and ground state.", "The crystal lies 27 meV per atom above another structure of this formula, one built by analogy with a form of Sr₃WO₆, in space group P1."]}, "run_times": {"this_property": ["r²SCAN DFPT Γ-point phonons, permittivity and Born charges with their ground state (20 atoms, 54 k-points, further k-points of its own for the field's response): 49 s on 16 vCPUs (AMD EPYC)."]}}